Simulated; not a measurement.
{"material": "amorphous Si₉₃Zr₇ oxide", "nominal_atomic_percent": {"O": 66.67, "Si": 31.0, "Zr": 2.33}, "how_its_cells_were_made": "The learned potential PET-MAD-S 1.6 cooled 6 melts of about 100 atoms (starting temperature 4400 to 4500 K) at 96 to 99 K/ps, with its pressure corrected to DFT's, to 45% of their starting temperature, and then to 300 K in a few ps. VASP, in r²SCAN+rVV10 without spin, then relaxed each glass's atoms and volume at 0 K. Springs kept the hot anions from pairing. So fast a quench leaves more disorder than a real glass has, and the composition may really crystallise or unmix.", "cell": "Number 1 of 6. One cell's values scatter about the glass's.", "atoms_in_the_cell": {"O": 66, "Si": 31, "Zr": 2}, "structure": {"method": "A learned potential's quench, last relaxed in r²SCAN+rVV10 by our DFT code.", "cubic_cell_side_angstrom": 11.256, "positions_angstrom": {"O": [[8.88, 1.96, 5.19], [2.04, 4.3, 5.36], [4.61, 1.92, 6.61], [11.03, 3.33, 4.51], [4.01, 7.01, 1.22], [8.89, 4.57, 5.45], [2.17, 9.86, 5.38], [2.07, 8.88, 0.29], [8.37, 10.69, 1.81], [3.39, 5.92, 3.64], [6.51, 6.78, 5.23], [4.19, 7.15, 6.67], [10.68, 0.03, 5.95], [4.48, 3.88, 4.83], [3.72, 10.88, 2.14], [7.28, 8.63, 3.37], [0.64, 1.74, 10.42], [8.74, 10.58, 4.28], [11.03, 8.04, 10.42], [8.4, 6.23, 3.23], [11.2, 4.98, 6.59], [2.47, 2.79, 0.55], [1.67, 7.35, 5.79], [9.65, 0.27, 10.92], [4.75, 3.51, 8.92], [6.75, 0.41, 6.4], [7.54, 4.53, 1.16], [6.22, 11.12, 3.1], [9.1, 6.7, 6.93], [10.58, 0.8, 8.38], [10.05, 5.49, 1.34], [2.51, 8.82, 7.77], [9.04, 6.36, 10.38], [0.16, 5.42, 10.1], [9.29, 4.26, 8.05], [4.75, 2.01, 1.96], [8.94, 8.49, 8.83], [4.37, 4.47, 1.04], [6.76, 7.96, 7.44], [4.26, 10.58, 6.91], [2.75, 3.49, 2.93], [7.15, 4.26, 9.47], [10.93, 9.81, 1.1], [8.96, 3.62, 3.0], [0.66, 2.36, 6.71], [5.53, 0.82, 8.72], [9.53, 3.71, 10.83], [5.95, 6.32, 2.8], [6.44, 2.35, 4.7], [4.17, 1.14, 4.25], [8.83, 9.3, 6.44], [5.14, 5.85, 10.17], [2.59, 5.81, 10.75], [8.73, 8.92, 0.05], [3.32, 1.54, 9.78], [10.9, 8.94, 4.94], [1.53, 8.48, 3.27], [0.6, 10.45, 9.99], [7.31, 2.86, 7.12], [4.33, 8.33, 3.3], [5.91, 5.51, 7.58], [1.71, 0.11, 7.41], [2.1, 6.2, 8.21], [8.26, 2.04, 9.43], [1.95, 3.74, 9.31], [5.83, 2.22, 10.88]], "Si": [[0.28, 0.82, 7.08], [3.11, 4.43, 4.18], [5.8, 6.87, 6.69], [10.94, 0.53, 9.93], [2.68, 10.19, 6.89], [4.45, 6.82, 2.82], [4.77, 0.61, 2.84], [8.71, 5.02, 2.16], [9.42, 7.91, 10.24], [9.6, 5.19, 6.76], [7.6, 10.22, 3.18], [3.62, 3.13, 1.61], [8.39, 8.09, 7.39], [9.8, 10.04, 5.39], [2.07, 2.45, 10.29], [4.87, 2.01, 9.6], [9.41, 3.34, 4.51], [5.67, 4.83, 9.02], [8.1, 3.27, 8.45], [4.87, 2.35, 5.08], [1.24, 8.62, 4.84], [5.29, 0.54, 7.17], [1.66, 5.32, 9.53], [10.06, 5.21, 10.97], [0.63, 3.71, 5.83], [7.41, 1.83, 5.88], [7.08, 7.04, 3.71], [0.6, 9.26, 11.09], [9.41, 10.24, 0.68], [4.05, 5.77, 0.13], [2.62, 7.32, 7.13]], "Zr": [[7.7, 2.92, 11.2], [2.94, 9.09, 2.06]]}}, "density": {"method": "The volume that VASP's r²SCAN+rVV10 gave after the learned potential's quench.", "known_error": "It was 4% from the measured density (root mean square) in 45 oxide glasses and dense films.", "g_per_cm3": 2.46}, "thermal_conductivity": {"method": "Calculated by the harmonic theory of Allen and Feldman, in r²SCAN+rVV10 without spin, by our plane-wave PAW DFT code. That relaxed the cell's atoms again at its volume, to 0.003 eV/Å, and found its force constants by perturbation theory, at 500 eV and Γ. They were interpolated to 4×4×4 wavevectors, with the long-ranged forces of the Born charges. A mode's diffusivity sums its couplings to the others by the heat flux, and we gave that sum's delta function a Gaussian's standard deviation of 1.5 meV, which is four spacings of the lower half of the modes. The modes have Bose–Einstein statistics, and the structure is frozen at every temperature. Anharmonicity, the long free paths of sound waves, any electrons' heat and a film's interfaces are left out.", "known_error": "It usually reads low, and it failed its check on films. For about 55 bulk oxide glasses at room temperature, it gave a median 0.8 of the measured value, and 0.65 to 1.1 for eight in ten. About a quarter of those were measured as diffusivities, which we multiplied by our own heat capacities. For 19 oxide and nitride films the median was 0.8 too, but that range was 0.5 to 1.6, and it predicted the changes between one laboratory's films no better than assuming none. In–Zn and In–Ga–Zn oxides read 0.45 to 0.75, and no oxide of Hf or Zr could be checked. Other temperatures are nearly unchecked, and the cold values can be much lower still, as Si₃N₄'s was at 100 K.", "at_300_k_w_per_m_k": 0.862, "along_x_y_and_z_at_300_k_w_per_m_k": [0.894, 0.789, 0.904], "by_temperature_w_per_m_k": {"100 K": 0.432, "150 K": 0.597, "200 K": 0.713, "250 K": 0.797, "300 K": 0.862, "400 K": 0.953, "500 K": 1.01, "600 K": 1.05}}, "dielectric_response": {"method": "Perturbation theory in r²SCAN+rVV10 by our DFT code, on a shifted 2×2×2 mesh, with the ions' part from the harmonic modes at Γ. One soft mode can dominate that part in a cell.", "known_error": "These weren't themselves checked against measurements. In 356 oxide cells both constants were a median 2% above those of a method in VASP, whose static constant erred by about 25% against measured oxides. That one was 1.6 to 1.8 times too high for five of nine films with much La or Zr, and only 0.4 to 0.6 of the four highest measured constants, those of Nb₂O₅, SrTa₂O₆, LaLuO₃ and a bismuth borate.", "electronic_dielectric_constant": 2.3, "static_dielectric_constant": 4.38, "mean_born_charges_e": {"O": -1.65, "Si": 3.24, "Zr": 4.17}}, "run_times": ["r²SCAN+rVV10 relaxation, perturbation theory with a field and Allen–Feldman sums in our DFT code (99 atoms): 386 s on 16 vCPUs (AMD EPYC)."]}